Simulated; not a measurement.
{"formula": "Sr2Zn3AlSi4", "space_group": "P-4m2", "property": "optical response and colour of a metal", "method": {"name": "r²SCAN", "program": "dft", "known_error": "In our tests on 21 metals, its reflectance near 633 nm missed the measured one by 4 percentage points in the median, but by 19 to 28 in copper, TiN and AuAl₂, and in an earlier test by 38 in VN."}, "notes": ["The spectrum is that of independent particles, without local fields or spin–orbit coupling. The free electrons' damping isn't calculated, but taken as 0.1 eV. The transitions between bands are smeared by 0.1 eV, and their lifetimes, which would smooth peaks and dips, are left out.", "A reflectance is a flat surface's at normal incidence, and the colour is that of its mirror reflection in daylight. They and ε are means over polarisations. The film is free-standing and has that mean ε, and the sunlight is AM1.5G. The sphere is far smaller than the wavelength, and a value for a range is a mean over photon energy. The dip is the lowest clear local minimum from 390 to 750 nm, and its place is only rough.", "The lowest plasmon is taken as the first energy at which ε₁ rises through zero with an ε₂ under 2, or under 5 if that zero is sharp. The strongest peak of energy loss can lie far higher. Over 8 eV ε₁ often grazes zero, so the plasmon can be many eV wide, and another zero could have counted. Its energy hasn't been tested against measurement."], "values": {"unscreened_plasma_energy_of_free_electrons_eV": 4.82, "least_unscreened_plasma_energy_over_polarisations_eV": 1.11, "polarisation_of_plasmon_and_onset": "across c", "lowest_plasmon_eV": 13.85, "interband_onset_eV": null, "reflectance_percent": {"450 nm": 53, "550 nm": 48, "633 nm": 46, "650 nm": 46}, "permittivity_at_633_nm": {"ε1": 10, "ε2": 14}, "dip_in_reflectance": {"wavelength_nm": 650, "reflectance_percent": 46}, "interband_ε2": {"0.5 eV": 12, "0.75 eV": 16, "1 eV": 18, "1.25 eV": 14, "1.5 eV": 14, "2 eV": 15, "3 eV": 25, "5 eV": 7.1}, "colour_CIELAB": {"L*": 75, "a*": 0, "b*": -5, "C*": 5}, "sunlight_absorbed_by_an_opaque_piece_percent": 45, "daylight_through_a_10_nm_film_percent": 23, "width_of_hyperbolic_range_eV": 0.58, "absorption_of_a_small_sphere_in_water_um2_per_um3": {"400 to 700 nm": 10, "700 to 1350 nm": 5.8}, "mean_interband_ε2_from_800_to_2500_nm": 15}, "structure": {"cell": {"a": 4.326, "c": 10.374}, "sites": [["Sr", "2g", 0, 0.5, 0.2567], ["Zn", "1a", 0, 0, 0], ["Zn", "2g", 0, 0.5, 0.6283], ["Al", "1b", 0.5, 0.5, 0], ["Si", "1c", 0.5, 0.5, 0.5], ["Si", "1d", 0, 0, 0.5], ["Si", "2g", 0, 0.5, 0.8665]], "relaxed_in": "r²SCAN", "starting_structure": "a calculated one from the Alexandria database"}, "ground_state": {"method": "r²SCAN", "program": "dft", "energy_above_hull_meV_per_atom": 48, "magnetic_order": "none"}, "notes_on_the_results": {"notes": ["The free electrons' plasma energy is 4.82 eV (5.8 across c and 1.1 along c). The plasmon is given for light polarised across c, where the crystal conducts best. That polarisation's ε₁ first rises through zero at 1.78 eV, but with an ε₂ of 14 that is too damped to count as a plasmon. The lowest zero that is sharp, or has little loss, is the plasmon at 13.85 eV.", "Up to 8 eV, the mean ε₂ of the transitions between bands has local peaks of 18 at 0.9 eV and 25 at 2.9 eV. For light polarised across c, the ε₂ of the transitions between bands is already over 1 at 0.3 eV, the lowest energy that is looked at, so no onset is given. A clear window, in which it stays under 1 just above the plasmon, is looked for only where the plasmon lies under 5 eV.", "At 633 nm, depending on the polarisation, it reflects 44% across c and 48% along c, a contrast of 4 points.", "The absorption of a small sphere of it in water has no strong, clear peak between 0.5 and 5 eV, but rises to 59 μm² per μm³ by 5 eV. The sphere's plasmon needs ε₁ near −3.5 and a small ε₂.", "From 0.3 eV, the lowest energy that is looked at, to 0.88 eV the crystal is hyperbolic: ε₁ is negative for one polarisation and positive for another, and in both larger in size than ε₂. The loss matters least at 0.43 eV, where ε is −170 + 59i across c and 17 + 4.6i along c. Its upper end is set by the negative ε₁, and just beyond it ε is −28 + 28i across c."]}, "run_times": {"this_property": ["r²SCAN single point with independent-particle optics (10 atoms, 294 k-points, 147-point k-mesh for the optics, 106 bands, k·p interpolation between the k-points): 44 s on 4 vCPUs (AMD EPYC)."]}}